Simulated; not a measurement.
{"material": "amorphous Ga₀.₆Si₀.₄O₁.₄₆N₀.₁₆ on GaN", "family": "amorphous insulators on GaN and silicon carbide", "design": {"channel": "GaN", "host": "Ga", "guest": "Si", "share": 0.4, "nitrogen": 0.1}, "what": "one periodic stack of amorphous Ga₀.₆Si₀.₄O₁.₄₆N₀.₁₆ and GaN(0001), with two interfaces", "formula": "Ga150H18N130O79Si20", "method": "Quenched from the melt with the learned potential PET-MAD, and partly relaxed in r²SCAN with the channel's inner planes held. The barriers use this stack's line-up, HSE06 edges for the channel, and dielectric-dependent PBE0 edges for the vibrating glass. The channel is two mirrored halves, whose backs are capped with hydrogen and face each other across a gap.", "check_against_measurements": {"summary": "Barriers for holes were compared with 18 photoemission values from three groups, mostly of simple oxides on GaN. A change of insulator within one group's values was 0.63 eV off, against 1.03 eV for predicting no change, but among the metal oxides alone it was hardly better than predicting no change. Barriers for electrons failed the same check (1.6 eV off, no better than no change), and oxynitrides, the interface's own dipole and the other properties are unchecked.", "properties": {"barrier for holes": {"bar": "missed, with an error in a change of 0.63 eV, where 0.5 was allowed and predicting no change gives 1.03", "least_change_taken_as_resolved": "0.65 eV"}}, "failed": {"barrier for electrons": "an error in a change of 1.63 eV, against a bar of 0.50 and 1.60 for predicting no change"}}, "known_limit": "Against 12 measured cases on GaN and SiC, ten of this method's conduction edges were within about 0.8 eV, as often high as low. MgO's was about 3 eV too low, and that of an oxide of Al and Ti 1.5 eV too high. So a change in the barrier for electrons between insulators was no better than predicting none.", "caveats": ["By our own rule, a cell is partly crystallised if its cations' strongest Bragg peak is over half a perfect crystal's. Glassy ones have 0.15 to 0.4 of it, and some lie between.", "The hybrid's gaps of these glasses can miss those of real films by about 2 eV either way. Silica's is 9.9 eV against a measured 8.9 (Afanas'ev and Stesmans, 2000), and MgO's barriers on GaN are 2.3 eV for holes and 0.1 for electrons, against a measured 1.2 and 2.8 (Supardan and colleagues, 2019)."], "against_photoemission": "This very pair wasn't compared. In the check's Ga₂O₃ on GaN, the insulator's conduction edge over the channel's valence edge is 0.38 eV below one group's measured value, and the barrier for holes is within 0.1 eV of one group's measured value. Nitrogen moves the valence edge, and this design may miss by another amount.", "quench_ps": 14.1, "partly_crystallised": false, "strongest_bragg_peak_of_the_cations": 0.162, "barriers_ev": {"electrons": 0.832, "holes": 1.722}, "r2scan_gap_at_one_k_point_ev": 1.942, "largest_force_left_ev_angstrom": 0.118, "structure_from_learned_potential": {"lattice_angstrom": [[9.567, 5.524, 0.0], [-9.567, 5.524, 0.0], [0.0, 0.0, 47.646]], "sites_fractional": [["Ga", 0.998, 0.4974, 0.5886], ["Ga", 0.1743, 0.8342, 0.5902], ["Ga", 0.0026, 0.9919, 0.5904], ["Ga", 0.1688, 0.3314, 0.591], ["Ga", 0.3382, 0.6669, 0.5903], ["Ga", 0.3332, 0.1684, 0.588], ["Ga", 0.5032, 0.5098, 0.5892], ["Ga", 0.6697, 0.8341, 0.5875], ["Ga", 0.5063, 0.0052, 0.586], ["Ga", 0.6667, 0.3337, 0.5899], ["Ga", 0.8308, 0.6657, 0.5852], ["Ga", 0.8342, 0.1674, 0.5892], ["N", 0.1677, 0.6644, 0.5766], ["N", 0.3354, 0.0029, 0.5752], ["N", 0.1636, 0.1626, 0.5762], ["N", 0.3283, 0.4975, 0.5755], ["N", 0.5015, 0.8344, 0.5747], ["N", 0.5008, 0.3367, 0.5768], ["N", 0.6674, 0.6699, 0.5728], ["N", 0.8411, 0.0028, 0.5765], ["N", 0.6722, 0.172, 0.5742], ["N", 0.8324, 0.4973, 0.5752], ["N", 0.0065, 0.8313, 0.5752], ["N", 0.0029, 0.3329, 0.5768], ["Ga", 0.1672, 0.6665, 0.5351], ["Ga", 0.3329, 0.0, 0.5342], ["Ga", 0.1656, 0.1661, 0.5349], ["Ga", 0.3322, 0.4996, 0.5349], ["Ga", 0.4998, 0.8326, 0.5342], ["Ga", 0.5006, 0.3344, 0.535], ["Ga", 0.6658, 0.6668, 0.5332], ["Ga", 0.8348, 0.0005, 0.5349], ["Ga", 0.6679, 0.168, 0.5339], ["Ga", 0.833, 0.4989, 0.5342], ["Ga", 0.0016, 0.8339, 0.5344], ["Ga", 0.001, 0.3332, 0.5351], ["N", 0.0, 0.5, 0.5209], ["N", 0.1667, 0.8333, 0.5209], ["N", 0.0, 0.0, 0.5209], ["N", 0.1667, 0.3333, 0.5209], ["N", 0.3333, 0.6667, 0.5209], ["N", 0.3333, 0.1667, 0.5209], ["N", 0.5, 0.5, 0.5209], ["N", 0.6667, 0.8333, 0.5209], ["N", 0.5, 0.0, 0.5209], ["N", 0.6667, 0.3333, 0.5209], ["N", 0.8333, 0.6667, 0.5209], ["N", 0.8333, 0.1667, 0.5209], ["Ga", 0.0, 0.5, 0.4799], ["Ga", 0.1667, 0.8333, 0.4799], ["Ga", 0.0, 0.0, 0.4799], ["Ga", 0.1667, 0.3333, 0.4799], ["Ga", 0.3333, 0.6667, 0.4799], ["Ga", 0.3333, 0.1667, 0.4799], ["Ga", 0.5, 0.5, 0.4799], ["Ga", 0.6667, 0.8333, 0.4799], ["Ga", 0.5, 0.0, 0.4799], ["Ga", 0.6667, 0.3333, 0.4799], ["Ga", 0.8333, 0.6667, 0.4799], ["Ga", 0.8333, 0.1667, 0.4799], ["N", 0.1667, 0.6667, 0.4664], ["N", 0.3333, 1.0, 0.4664], ["N", 0.1667, 0.1667, 0.4664], ["N", 0.3333, 0.5, 0.4664], ["N", 0.5, 0.8333, 0.4664], ["N", 0.5, 0.3333, 0.4664], ["N", 0.6667, 0.6667, 0.4664], ["N", 0.8333, 1.0, 0.4664], ["N", 0.6667, 0.1667, 0.4664], ["N", 0.8333, 0.5, 0.4664], ["N", 0.0, 0.8333, 0.4664], ["N", 1.0, 0.3333, 0.4664], ["Ga", 0.1667, 0.6667, 0.4253], ["Ga", 0.3333, 1.0, 0.4253], ["Ga", 0.1667, 0.1667, 0.4253], ["Ga", 0.3333, 0.5, 0.4253], ["Ga", 0.5, 0.8333, 0.4253], ["Ga", 0.5, 0.3333, 0.4253], ["Ga", 0.6667, 0.6667, 0.4253], ["Ga", 0.8333, 1.0, 0.4253], ["Ga", 0.6667, 0.1667, 0.4253], ["Ga", 0.8333, 0.5, 0.4253], ["Ga", 0.0, 0.8333, 0.4253], ["Ga", 1.0, 0.3333, 0.4253], ["N", 0.0, 0.5, 0.4119], ["N", 0.1667, 0.8333, 0.4119], ["N", 0.0, 0.0, 0.4119], ["N", 0.1667, 0.3333, 0.4119], ["N", 0.3333, 0.6667, 0.4119], ["N", 0.3333, 0.1667, 0.4119], ["N", 0.5, 0.5, 0.4119], ["N", 0.6667, 0.8333, 0.4119], ["N", 0.5, 0.0, 0.4119], ["N", 0.6667, 0.3333, 0.4119], ["N", 0.8333, 0.6667, 0.4119], ["N", 0.8333, 0.1667, 0.4119], ["Ga", 0.0, 0.5, 0.3708], ["Ga", 0.1667, 0.8333, 0.3708], ["Ga", 0.0, 0.0, 0.3708], ["Ga", 0.1667, 0.3333, 0.3708], ["Ga", 0.3333, 0.6667, 0.3708], ["Ga", 0.3333, 0.1667, 0.3708], ["Ga", 0.5, 0.5, 0.3708], ["Ga", 0.6667, 0.8333, 0.3708], ["Ga", 0.5, 0.0, 0.3708], ["Ga", 0.6667, 0.3333, 0.3708], ["Ga", 0.8333, 0.6667, 0.3708], ["Ga", 0.8333, 0.1667, 0.3708], ["N", 0.1667, 0.6667, 0.3574], ["N", 0.3333, 1.0, 0.3574], ["N", 0.1667, 0.1667, 0.3574], ["N", 0.3333, 0.5, 0.3574], ["N", 0.5, 0.8333, 0.3574], ["N", 0.5, 0.3333, 0.3574], ["N", 0.6667, 0.6667, 0.3574], ["N", 0.8333, 1.0, 0.3574], ["N", 0.6667, 0.1667, 0.3574], ["N", 0.8333, 0.5, 0.3574], ["N", 0.0, 0.8333, 0.3574], ["N", 1.0, 0.3333, 0.3574], ["H", 0.3333, 1.0, 0.336], ["H", 0.1667, 0.1667, 0.336], ["H", 0.3333, 0.5, 0.336], ["H", 0.5, 0.8333, 0.336], ["H", 0.6667, 0.6667, 0.336], ["H", 0.6667, 0.1667, 0.336], ["H", 0.8333, 0.5, 0.336], ["H", 0.0, 0.8333, 0.336], ["H", 1.0, 0.3333, 0.336], ["Ga", 0.0006, 0.4973, 0.0015], ["Ga", 0.1635, 0.8256, 0.9982], ["Ga", 0.9966, 0.9969, 0.9991], ["Ga", 0.1697, 0.3354, 0.9985], ["Ga", 0.3337, 0.6624, 0.0035], ["Ga", 0.3218, 0.1601, 0.9997], ["Ga", 0.5044, 0.4884, 0.0002], ["Ga", 0.661, 0.8249, 0.001], ["Ga", 0.5007, 0.9956, 0.9971], ["Ga", 0.6533, 0.3388, 0.9984], ["Ga", 0.8327, 0.6627, 0.0006], ["Ga", 0.8359, 0.168, 0.9999], ["N", 0.1654, 0.664, 0.0147], ["N", 0.3315, 0.9941, 0.0106], ["N", 0.1571, 0.1628, 0.0135], ["N", 0.3412, 0.4981, 0.0143], ["N", 0.5011, 0.8347, 0.0138], ["N", 0.4861, 0.3178, 0.0159], ["N", 0.6669, 0.6611, 0.0137], ["N", 0.8282, 0.9943, 0.0129], ["N", 0.6641, 0.17, 0.0101], ["N", 0.8299, 0.4949, 0.0127], ["N", 0.9995, 0.8311, 0.0131], ["N", 0.0034, 0.3345, 0.014], ["Ga", 0.1661, 0.6669, 0.055], ["Ga", 0.3333, 0.9993, 0.0531], ["Ga", 0.1653, 0.1665, 0.0541], ["Ga", 0.3344, 0.4987, 0.0547], ["Ga", 0.5007, 0.8344, 0.0547], ["Ga", 0.4982, 0.3314, 0.0554], ["Ga", 0.6665, 0.6657, 0.0546], ["Ga", 0.8333, 0.9992, 0.0541], ["Ga", 0.666, 0.1674, 0.0531], ["Ga", 0.8326, 0.499, 0.0543], ["Ga", 0.0005, 0.8336, 0.0541], ["Ga", 0.0014, 0.3337, 0.0545], ["N", 0.0, 0.5, 0.0679], ["N", 0.1667, 0.8333, 0.0679], ["N", 0.0, 0.0, 0.0679], ["N", 0.1667, 0.3333, 0.0679], ["N", 0.3333, 0.6667, 0.0679], ["N", 0.3333, 0.1667, 0.0679], ["N", 0.5, 0.5, 0.0679], ["N", 0.6667, 0.8333, 0.0679], ["N", 0.5, 0.0, 0.0679], ["N", 0.6667, 0.3333, 0.0679], ["N", 0.8333, 0.6667, 0.0679], ["N", 0.8333, 0.1667, 0.0679], ["Ga", 0.0, 0.5, 0.109], ["Ga", 0.1667, 0.8333, 0.109], ["Ga", 0.0, 0.0, 0.109], ["Ga", 0.1667, 0.3333, 0.109], ["Ga", 0.3333, 0.6667, 0.109], ["Ga", 0.3333, 0.1667, 0.109], ["Ga", 0.5, 0.5, 0.109], ["Ga", 0.6667, 0.8333, 0.109], ["Ga", 0.5, 0.0, 0.109], ["Ga", 0.6667, 0.3333, 0.109], ["Ga", 0.8333, 0.6667, 0.109], ["Ga", 0.8333, 0.1667, 0.109], ["N", 0.1667, 0.6667, 0.1225], ["N", 0.3333, 1.0, 0.1225], ["N", 0.1667, 0.1667, 0.1225], ["N", 0.3333, 0.5, 0.1225], ["N", 0.5, 0.8333, 0.1225], ["N", 0.5, 0.3333, 0.1225], ["N", 0.6667, 0.6667, 0.1225], ["N", 0.8333, 1.0, 0.1225], ["N", 0.6667, 0.1667, 0.1225], ["N", 0.8333, 0.5, 0.1225], ["N", 0.0, 0.8333, 0.1225], ["N", 1.0, 0.3333, 0.1225], ["Ga", 0.1667, 0.6667, 0.1635], ["Ga", 0.3333, 1.0, 0.1635], ["Ga", 0.1667, 0.1667, 0.1635], ["Ga", 0.3333, 0.5, 0.1635], ["Ga", 0.5, 0.8333, 0.1635], ["Ga", 0.5, 0.3333, 0.1635], ["Ga", 0.6667, 0.6667, 0.1635], ["Ga", 0.8333, 1.0, 0.1635], ["Ga", 0.6667, 0.1667, 0.1635], ["Ga", 0.8333, 0.5, 0.1635], ["Ga", 0.0, 0.8333, 0.1635], ["Ga", 1.0, 0.3333, 0.1635], ["N", 0.0, 0.5, 0.177], ["N", 0.1667, 0.8333, 0.177], ["N", 0.0, 0.0, 0.177], ["N", 0.1667, 0.3333, 0.177], ["N", 0.3333, 0.6667, 0.177], ["N", 0.3333, 0.1667, 0.177], ["N", 0.5, 0.5, 0.177], ["N", 0.6667, 0.8333, 0.177], ["N", 0.5, 0.0, 0.177], ["N", 0.6667, 0.3333, 0.177], ["N", 0.8333, 0.6667, 0.177], ["N", 0.8333, 0.1667, 0.177], ["Ga", 0.0, 0.5, 0.218], ["Ga", 0.1667, 0.8333, 0.218], ["Ga", 0.0, 0.0, 0.218], ["Ga", 0.1667, 0.3333, 0.218], ["Ga", 0.3333, 0.6667, 0.218], ["Ga", 0.3333, 0.1667, 0.218], ["Ga", 0.5, 0.5, 0.218], ["Ga", 0.6667, 0.8333, 0.218], ["Ga", 0.5, 0.0, 0.218], ["Ga", 0.6667, 0.3333, 0.218], ["Ga", 0.8333, 0.6667, 0.218], ["Ga", 0.8333, 0.1667, 0.218], ["N", 0.1667, 0.6667, 0.2315], ["N", 0.3333, 1.0, 0.2315], ["N", 0.1667, 0.1667, 0.2315], ["N", 0.3333, 0.5, 0.2315], ["N", 0.5, 0.8333, 0.2315], ["N", 0.5, 0.3333, 0.2315], ["N", 0.6667, 0.6667, 0.2315], ["N", 0.8333, 1.0, 0.2315], ["N", 0.6667, 0.1667, 0.2315], ["N", 0.8333, 0.5, 0.2315], ["N", 0.0, 0.8333, 0.2315], ["N", 1.0, 0.3333, 0.2315], ["H", 0.3333, 1.0, 0.2529], ["H", 0.1667, 0.1667, 0.2529], ["H", 0.3333, 0.5, 0.2529], ["H", 0.5, 0.8333, 0.2529], ["H", 0.6667, 0.6667, 0.2529], ["H", 0.6667, 0.1667, 0.2529], ["H", 0.8333, 0.5, 0.2529], ["H", 0.0, 0.8333, 0.2529], ["H", 1.0, 0.3333, 0.2529], ["O", 0.1308, 0.5755, 0.8631], ["N", 0.4556, 0.3275, 0.7755], ["O", 0.7429, 0.53, 0.7862], ["O", 0.8477, 0.0741, 0.6761], ["Ga", 0.8737, 0.2196, 0.9302], ["O", 0.2719, 0.1425, 0.7306], ["Ga", 0.084, 0.6584, 0.6467], ["O", 0.5212, 0.9668, 0.9573], ["O", 0.3008, 0.1069, 0.8778], ["O", 0.3817, 0.0339, 0.6677], ["O", 0.3561, 0.1412, 0.8242], ["O", 0.9947, 0.7213, 0.7722], ["Ga", 0.7757, 0.2645, 0.7114], ["Ga", 0.0733, 0.3751, 0.7858], ["O", 0.5303, 0.4262, 0.7109], ["Si", 0.8926, 0.7883, 0.6442], ["O", 0.5228, 0.0292, 0.6243], ["Ga", 0.2556, 0.7167, 0.8157], ["O", 0.7165, 0.9433, 0.8651], ["N", 0.2035, 0.835, 0.6306], ["O", 0.6151, 0.2394, 0.9421], ["N", 0.7074, 0.0888, 0.9129], ["O", 0.1318, 0.7893, 0.9601], ["O", 0.1191, 0.912, 0.699], ["Ga", 0.5674, 0.3791, 0.9339], ["O", 0.5388, 0.8792, 0.6658], ["O", 0.124, 0.9465, 0.916], ["Ga", 0.185, 0.5078, 0.9426], ["N", 0.1745, 0.5713, 0.7322], ["O", 0.0017, 0.0542, 0.7173], ["Ga", 0.0648, 0.5973, 0.7608], ["Si", 0.716, 0.9435, 0.8996], ["O", 0.3685, 0.5152, 0.8129], ["O", 0.7216, 0.8736, 0.7146], ["Si", 0.8286, 0.6971, 0.7823], ["Ga", 0.4671, 0.7708, 0.9409], ["N", 0.6778, 0.2904, 0.7404], ["O", 0.9285, 0.2541, 0.8556], ["O", 0.0097, 0.2114, 0.8019], ["O", 0.9751, 0.9554, 0.9598], ["O", 0.3065, 0.1612, 0.6282], ["O", 0.8155, 0.8269, 0.6684], ["O", 0.2608, 0.2964, 0.8468], ["O", 0.5799, 0.1018, 0.8548], ["O", 0.1177, 0.1736, 0.9227], ["Ga", 0.8362, 0.3291, 0.6485], ["Si", 0.0703, 0.5463, 0.7038], ["O", 0.3304, 0.784, 0.7806], ["O", 0.6806, 0.8542, 0.6257], ["Ga", 0.5519, 0.3469, 0.7404], ["N", 0.6849, 0.2871, 0.8125], ["O", 0.9621, 0.6079, 0.9159], ["O", 0.1253, 0.5543, 0.7974], ["O", 0.9783, 0.4878, 0.629], ["Ga", 0.795, 0.8011, 0.9453], ["Si", 0.0245, 0.0072, 0.9263], ["Ga", 0.9628, 0.7408, 0.7031], ["O", 0.3583, 0.7009, 0.6288], ["O", 0.3021, 0.4484, 0.7067], ["O", 0.9592, 0.7097, 0.6638], ["O", 0.1675, 0.3005, 0.6299], ["Ga", 0.7592, 0.322, 0.775], ["Si", 0.1482, 0.0671, 0.7077], ["O", 0.5532, 0.971, 0.809], ["O", 0.8961, 0.6544, 0.8673], ["Si", 0.8542, 0.0454, 0.7085], ["Ga", 0.0268, 0.1759, 0.8373], ["Ga", 0.541, 0.1699, 0.6505], ["Ga", 0.2064, 0.9858, 0.6516], ["Ga", 0.318, 0.6527, 0.8781], ["O", 0.9426, 0.398, 0.6906], ["O", 0.3986, 0.352, 0.9229], ["O", 0.8205, 0.174, 0.6282], ["Ga", 0.7543, 0.2589, 0.8491], ["O", 0.6032, 0.4448, 0.971], ["N", 0.548, 0.6404, 0.6818], ["O", 0.6345, 0.7744, 0.9622], ["O", 0.443, 0.0614, 0.7768], ["O", 0.3894, 0.7701, 0.8462], ["Ga", 0.7115, 0.0045, 0.6493], ["O", 0.8268, 0.1468, 0.7276], ["O", 0.7354, 0.7499, 0.7671], ["O", 0.6933, 0.2224, 0.6751], ["N", 0.2166, 0.3757, 0.9606], ["O", 0.5749, 0.9219, 0.7551], ["O", 0.3271, 0.6683, 0.9656], ["Ga", 0.0807, 0.7306, 0.8594], ["Ga", 0.3117, 0.1236, 0.7686], ["Ga", 0.0068, 0.412, 0.8793], ["O", 0.8043, 0.6696, 0.6224], ["O", 0.3932, 0.5442, 0.869], ["O", 0.2963, 0.6413, 0.9159], ["Ga", 0.5647, 0.9256, 0.8472], ["O", 0.2186, 0.3915, 0.7611], ["O", 0.9838, 0.6095, 0.7213], ["Si", 0.2611, 0.2717, 0.9424], ["O", 0.891, 0.1763, 0.9644], ["O", 0.6901, 0.5025, 0.9077], ["O", 0.67, 0.3251, 0.6292], ["O", 0.857, 0.6715, 0.9595], ["Si", 0.4729, 0.9285, 0.7779], ["O", 0.8262, 0.3971, 0.8784], ["O", 0.4452, 0.606, 0.7506], ["O", 0.2244, 0.8334, 0.8835], ["O", 0.4955, 0.5511, 0.6245], ["O", 0.0823, 0.0503, 0.845], ["O", 0.0131, 0.9382, 0.6302], ["N", 0.1506, 0.8037, 0.8242], ["Si", 0.7089, 0.7426, 0.6938], ["Si", 0.2577, 0.2544, 0.6483], ["Si", 0.0704, 0.8476, 0.8], ["O", 0.179, 0.13, 0.6737], ["Si", 0.3973, 0.4593, 0.8428], ["O", 0.1495, 0.9917, 0.7832], ["Ga", 0.3909, 0.4552, 0.7794], ["O", 0.9083, 0.8036, 0.8084], ["O", 0.5626, 0.8124, 0.9079], ["O", 0.3918, 0.3677, 0.6646], ["Ga", 0.5949, 0.3998, 0.8079], ["Si", 0.833, 0.5434, 0.8925], ["O", 0.4141, 0.0229, 0.9147], ["N", 0.8532, 0.9242, 0.9134], ["Si", 0.253, 0.1413, 0.8485], ["O", 0.0262, 0.3736, 0.9154], ["Ga", 0.5189, 0.7, 0.6451], ["Ga", 0.5053, 0.1148, 0.8184], ["Si", 0.4458, 0.4727, 0.691], ["Si", 0.9951, 0.6536, 0.9486], ["Si", 0.2662, 0.9774, 0.899], ["Ga", 0.6161, 0.7874, 0.7488], ["O", 0.7847, 0.6809, 0.713], ["O", 0.9406, 0.3967, 0.7653], ["O", 0.5374, 0.4484, 0.8389], ["O", 0.0092, 0.5197, 0.9617], ["Ga", 0.3901, 0.8734, 0.6462], ["O", 0.2897, 0.1677, 0.9623], ["Si", 0.5638, 0.0826, 0.9306], ["Si", 0.2843, 0.5126, 0.7357], ["O", 0.1642, 0.6406, 0.6782]]}, "structure_after_r2scan": {"lattice_angstrom": [[9.567, 5.524, 0.0], [-9.567, 5.524, 0.0], [0.0, 0.0, 47.646]], "sites_fractional": [["Ga", 0.9996, 0.5, 0.5885], ["Ga", 0.1753, 0.8362, 0.5909], ["Ga", 0.003, 0.9929, 0.5905], ["Ga", 0.1686, 0.3326, 0.5904], ["Ga", 0.3395, 0.6685, 0.5907], ["Ga", 0.3325, 0.1692, 0.5884], ["Ga", 0.5037, 0.5118, 0.5891], ["Ga", 0.6698, 0.8341, 0.5879], ["Ga", 0.5071, 0.0066, 0.5869], ["Ga", 0.6651, 0.3342, 0.589], ["Ga", 0.8315, 0.6669, 0.5853], ["Ga", 0.8345, 0.168, 0.5887], ["N", 0.1692, 0.6667, 0.5769], ["N", 0.3365, 0.0045, 0.5757], ["N", 0.1635, 0.1633, 0.5761], ["N", 0.329, 0.4993, 0.5755], ["N", 0.5025, 0.8363, 0.5751], ["N", 0.4994, 0.3377, 0.5767], ["N", 0.6689, 0.6715, 0.5728], ["N", 0.8412, 0.0033, 0.5765], ["N", 0.6719, 0.1725, 0.5742], ["N", 0.8329, 0.4983, 0.5752], ["N", 0.0074, 0.8328, 0.5754], ["N", 0.0028, 0.3346, 0.5766], ["Ga", 0.1676, 0.6671, 0.5352], ["Ga", 0.3332, 0.0003, 0.5345], ["Ga", 0.1655, 0.1661, 0.5348], ["Ga", 0.3324, 0.5001, 0.5349], ["Ga", 0.5, 0.833, 0.5344], ["Ga", 0.5001, 0.3345, 0.535], ["Ga", 0.6661, 0.6672, 0.5332], ["Ga", 0.8348, 0.0003, 0.5349], ["Ga", 0.6675, 0.1676, 0.5339], ["Ga", 0.8331, 0.4992, 0.5342], ["Ga", 0.0019, 0.8341, 0.5345], ["Ga", 0.001, 0.3335, 0.535], ["N", 0.0, 0.5, 0.5209], ["N", 0.1667, 0.8333, 0.5209], ["N", 0.0, 0.0, 0.5209], ["N", 0.1667, 0.3333, 0.5209], ["N", 0.3333, 0.6667, 0.5209], ["N", 0.3333, 0.1667, 0.5209], ["N", 0.5, 0.5, 0.5209], ["N", 0.6667, 0.8333, 0.5209], ["N", 0.5, 0.0, 0.5209], ["N", 0.6667, 0.3333, 0.5209], ["N", 0.8333, 0.6667, 0.5209], ["N", 0.8333, 0.1667, 0.5209], ["Ga", 0.0, 0.5, 0.4799], ["Ga", 0.1667, 0.8333, 0.4799], ["Ga", 0.0, 0.0, 0.4799], ["Ga", 0.1667, 0.3333, 0.4799], ["Ga", 0.3333, 0.6667, 0.4799], ["Ga", 0.3333, 0.1667, 0.4799], ["Ga", 0.5, 0.5, 0.4799], ["Ga", 0.6667, 0.8333, 0.4799], ["Ga", 0.5, 0.0, 0.4799], ["Ga", 0.6667, 0.3333, 0.4799], ["Ga", 0.8333, 0.6667, 0.4799], ["Ga", 0.8333, 0.1667, 0.4799], ["N", 0.1667, 0.6667, 0.4664], ["N", 0.3333, 1.0, 0.4664], ["N", 0.1667, 0.1667, 0.4664], ["N", 0.3333, 0.5, 0.4664], ["N", 0.5, 0.8333, 0.4664], ["N", 0.5, 0.3333, 0.4664], ["N", 0.6667, 0.6667, 0.4664], ["N", 0.8333, 1.0, 0.4664], ["N", 0.6667, 0.1667, 0.4664], ["N", 0.8333, 0.5, 0.4664], ["N", 0.0, 0.8333, 0.4664], ["N", 1.0, 0.3333, 0.4664], ["Ga", 0.1667, 0.6667, 0.4253], ["Ga", 0.3333, 1.0, 0.4253], ["Ga", 0.1667, 0.1667, 0.4253], ["Ga", 0.3333, 0.5, 0.4253], ["Ga", 0.5, 0.8333, 0.4253], ["Ga", 0.5, 0.3333, 0.4253], ["Ga", 0.6667, 0.6667, 0.4253], ["Ga", 0.8333, 1.0, 0.4253], ["Ga", 0.6667, 0.1667, 0.4253], ["Ga", 0.8333, 0.5, 0.4253], ["Ga", 0.0, 0.8333, 0.4253], ["Ga", 1.0, 0.3333, 0.4253], ["N", 0.0, 0.5, 0.4119], ["N", 0.1667, 0.8333, 0.4119], ["N", 0.0, 0.0, 0.4119], ["N", 0.1667, 0.3333, 0.4119], ["N", 0.3333, 0.6667, 0.4119], ["N", 0.3333, 0.1667, 0.4119], ["N", 0.5, 0.5, 0.4119], ["N", 0.6667, 0.8333, 0.4119], ["N", 0.5, 0.0, 0.4119], ["N", 0.6667, 0.3333, 0.4119], ["N", 0.8333, 0.6667, 0.4119], ["N", 0.8333, 0.1667, 0.4119], ["Ga", 0.0, 0.5, 0.3708], ["Ga", 0.1667, 0.8333, 0.3708], ["Ga", 0.0, 0.0, 0.3708], ["Ga", 0.1667, 0.3333, 0.3708], ["Ga", 0.3333, 0.6667, 0.3708], ["Ga", 0.3333, 0.1667, 0.3708], ["Ga", 0.5, 0.5, 0.3708], ["Ga", 0.6667, 0.8333, 0.3708], ["Ga", 0.5, 0.0, 0.3708], ["Ga", 0.6667, 0.3333, 0.3708], ["Ga", 0.8333, 0.6667, 0.3708], ["Ga", 0.8333, 0.1667, 0.3708], ["N", 0.1667, 0.6667, 0.3574], ["N", 0.3333, 1.0, 0.3574], ["N", 0.1667, 0.1667, 0.3574], ["N", 0.3333, 0.5, 0.3574], ["N", 0.5, 0.8333, 0.3574], ["N", 0.5, 0.3333, 0.3574], ["N", 0.6667, 0.6667, 0.3574], ["N", 0.8333, 1.0, 0.3574], ["N", 0.6667, 0.1667, 0.3574], ["N", 0.8333, 0.5, 0.3574], ["N", 0.0, 0.8333, 0.3574], ["N", 1.0, 0.3333, 0.3574], ["H", 0.3333, 1.0, 0.336], ["H", 0.1667, 0.1667, 0.336], ["H", 0.3333, 0.5, 0.336], ["H", 0.5, 0.8333, 0.336], ["H", 0.6667, 0.6667, 0.336], ["H", 0.6667, 0.1667, 0.336], ["H", 0.8333, 0.5, 0.336], ["H", 0.0, 0.8333, 0.336], ["H", 1.0, 0.3333, 0.336], ["Ga", 0.0002, 0.4992, 0.0016], ["Ga", 0.1639, 0.8275, 0.9984], ["Ga", 0.9974, 0.9986, 0.9993], ["Ga", 0.1702, 0.3375, 0.9985], ["Ga", 0.3338, 0.6645, 0.0035], ["Ga", 0.3225, 0.1627, 0.9997], ["Ga", 0.5045, 0.491, 0.0002], ["Ga", 0.661, 0.8269, 0.001], ["Ga", 0.5014, 0.9981, 0.9974], ["Ga", 0.6536, 0.3405, 0.9982], ["Ga", 0.8323, 0.6646, 0.0005], ["Ga", 0.8366, 0.1696, 0.0001], ["N", 0.1654, 0.6657, 0.0148], ["N", 0.332, 0.9965, 0.0106], ["N", 0.1579, 0.1648, 0.0135], ["N", 0.3414, 0.5003, 0.0142], ["N", 0.5013, 0.8367, 0.0139], ["N", 0.487, 0.3202, 0.0158], ["N", 0.6673, 0.6636, 0.0138], ["N", 0.8289, 0.996, 0.0128], ["N", 0.6649, 0.1717, 0.0102], ["N", 0.8296, 0.4969, 0.0127], ["N", 0.9997, 0.8328, 0.0131], ["N", 0.0039, 0.3365, 0.014], ["Ga", 0.1661, 0.667, 0.055], ["Ga", 0.3333, 0.9996, 0.0532], ["Ga", 0.1654, 0.1669, 0.0542], ["Ga", 0.3345, 0.4991, 0.0546], ["Ga", 0.5007, 0.8346, 0.0547], ["Ga", 0.4983, 0.3315, 0.0554], ["Ga", 0.6666, 0.666, 0.0547], ["Ga", 0.8334, 0.9995, 0.0541], ["Ga", 0.666, 0.1677, 0.0531], ["Ga", 0.8325, 0.4993, 0.0543], ["Ga", 0.0004, 0.8337, 0.0541], ["Ga", 0.0016, 0.3341, 0.0545], ["N", 0.0, 0.5, 0.0679], ["N", 0.1667, 0.8333, 0.0679], ["N", 0.0, 0.0, 0.0679], ["N", 0.1667, 0.3333, 0.0679], ["N", 0.3333, 0.6667, 0.0679], ["N", 0.3333, 0.1667, 0.0679], ["N", 0.5, 0.5, 0.0679], ["N", 0.6667, 0.8333, 0.0679], ["N", 0.5, 0.0, 0.0679], ["N", 0.6667, 0.3333, 0.0679], ["N", 0.8333, 0.6667, 0.0679], ["N", 0.8333, 0.1667, 0.0679], ["Ga", 0.0, 0.5, 0.109], ["Ga", 0.1667, 0.8333, 0.109], ["Ga", 0.0, 0.0, 0.109], ["Ga", 0.1667, 0.3333, 0.109], ["Ga", 0.3333, 0.6667, 0.109], ["Ga", 0.3333, 0.1667, 0.109], ["Ga", 0.5, 0.5, 0.109], ["Ga", 0.6667, 0.8333, 0.109], ["Ga", 0.5, 0.0, 0.109], ["Ga", 0.6667, 0.3333, 0.109], ["Ga", 0.8333, 0.6667, 0.109], ["Ga", 0.8333, 0.1667, 0.109], ["N", 0.1667, 0.6667, 0.1225], ["N", 0.3333, 1.0, 0.1225], ["N", 0.1667, 0.1667, 0.1225], ["N", 0.3333, 0.5, 0.1225], ["N", 0.5, 0.8333, 0.1225], ["N", 0.5, 0.3333, 0.1225], ["N", 0.6667, 0.6667, 0.1225], ["N", 0.8333, 1.0, 0.1225], ["N", 0.6667, 0.1667, 0.1225], ["N", 0.8333, 0.5, 0.1225], ["N", 0.0, 0.8333, 0.1225], ["N", 1.0, 0.3333, 0.1225], ["Ga", 0.1667, 0.6667, 0.1635], ["Ga", 0.3333, 1.0, 0.1635], ["Ga", 0.1667, 0.1667, 0.1635], ["Ga", 0.3333, 0.5, 0.1635], ["Ga", 0.5, 0.8333, 0.1635], ["Ga", 0.5, 0.3333, 0.1635], ["Ga", 0.6667, 0.6667, 0.1635], ["Ga", 0.8333, 1.0, 0.1635], ["Ga", 0.6667, 0.1667, 0.1635], ["Ga", 0.8333, 0.5, 0.1635], ["Ga", 0.0, 0.8333, 0.1635], ["Ga", 1.0, 0.3333, 0.1635], ["N", 0.0, 0.5, 0.177], ["N", 0.1667, 0.8333, 0.177], ["N", 0.0, 0.0, 0.177], ["N", 0.1667, 0.3333, 0.177], ["N", 0.3333, 0.6667, 0.177], ["N", 0.3333, 0.1667, 0.177], ["N", 0.5, 0.5, 0.177], ["N", 0.6667, 0.8333, 0.177], ["N", 0.5, 0.0, 0.177], ["N", 0.6667, 0.3333, 0.177], ["N", 0.8333, 0.6667, 0.177], ["N", 0.8333, 0.1667, 0.177], ["Ga", 0.0, 0.5, 0.218], ["Ga", 0.1667, 0.8333, 0.218], ["Ga", 0.0, 0.0, 0.218], ["Ga", 0.1667, 0.3333, 0.218], ["Ga", 0.3333, 0.6667, 0.218], ["Ga", 0.3333, 0.1667, 0.218], ["Ga", 0.5, 0.5, 0.218], ["Ga", 0.6667, 0.8333, 0.218], ["Ga", 0.5, 0.0, 0.218], ["Ga", 0.6667, 0.3333, 0.218], ["Ga", 0.8333, 0.6667, 0.218], ["Ga", 0.8333, 0.1667, 0.218], ["N", 0.1667, 0.6667, 0.2315], ["N", 0.3333, 1.0, 0.2315], ["N", 0.1667, 0.1667, 0.2315], ["N", 0.3333, 0.5, 0.2315], ["N", 0.5, 0.8333, 0.2315], ["N", 0.5, 0.3333, 0.2315], ["N", 0.6667, 0.6667, 0.2315], ["N", 0.8333, 1.0, 0.2315], ["N", 0.6667, 0.1667, 0.2315], ["N", 0.8333, 0.5, 0.2315], ["N", 0.0, 0.8333, 0.2315], ["N", 1.0, 0.3333, 0.2315], ["H", 0.3333, 1.0, 0.2529], ["H", 0.1667, 0.1667, 0.2529], ["H", 0.3333, 0.5, 0.2529], ["H", 0.5, 0.8333, 0.2529], ["H", 0.6667, 0.6667, 0.2529], ["H", 0.6667, 0.1667, 0.2529], ["H", 0.8333, 0.5, 0.2529], ["H", 0.0, 0.8333, 0.2529], ["H", 1.0, 0.3333, 0.2529], ["O", 0.1362, 0.5855, 0.864], ["N", 0.4682, 0.3397, 0.7752], ["O", 0.759, 0.5422, 0.7879], ["O", 0.8463, 0.0767, 0.676], ["Ga", 0.8739, 0.2281, 0.9306], ["O", 0.2681, 0.1438, 0.7305], ["Ga", 0.09, 0.6615, 0.6477], ["O", 0.5214, 0.9717, 0.9574], ["O", 0.304, 0.1136, 0.8777], ["O", 0.3848, 0.0422, 0.6686], ["O", 0.371, 0.1553, 0.8245], ["O", 0.0095, 0.7389, 0.7744], ["Ga", 0.794, 0.2871, 0.7121], ["Ga", 0.0862, 0.3917, 0.7859], ["O", 0.5321, 0.4153, 0.7082], ["Si", 0.8957, 0.7896, 0.6445], ["O", 0.5253, 0.0334, 0.6254], ["Ga", 0.2628, 0.7358, 0.8177], ["O", 0.7206, 0.9511, 0.8651], ["N", 0.2056, 0.8396, 0.6314], ["O", 0.6203, 0.2466, 0.9435], ["N", 0.7089, 0.0963, 0.913], ["O", 0.1325, 0.7934, 0.9603], ["O", 0.1184, 0.9261, 0.695], ["Ga", 0.5698, 0.3842, 0.9343], ["O", 0.5404, 0.8833, 0.6664], ["O", 0.1262, 0.9547, 0.9162], ["Ga", 0.1876, 0.513, 0.9429], ["N", 0.2018, 0.5928, 0.7332], ["O", 0.001, 0.0613, 0.7174], ["Ga", 0.1099, 0.6362, 0.7631], ["Si", 0.7177, 0.9512, 0.8996], ["O", 0.3915, 0.5327, 0.8132], ["O", 0.7262, 0.8775, 0.7152], ["Si", 0.8429, 0.7103, 0.7834], ["Ga", 0.4687, 0.777, 0.9411], ["N", 0.7019, 0.3202, 0.7412], ["O", 0.9372, 0.2654, 0.8556], ["O", 0.0174, 0.2267, 0.8019], ["O", 0.9752, 0.9606, 0.96], ["O", 0.3042, 0.1629, 0.6285], ["O", 0.8189, 0.8284, 0.6687], ["O", 0.2741, 0.3094, 0.8462], ["O", 0.5912, 0.1119, 0.8535], ["O", 0.1195, 0.1804, 0.9228], ["Ga", 0.8307, 0.3343, 0.6455], ["Si", 0.0921, 0.5696, 0.7061], ["O", 0.3056, 0.8041, 0.7791], ["O", 0.6833, 0.8589, 0.6261], ["Ga", 0.5686, 0.3651, 0.7403], ["N", 0.6961, 0.2983, 0.8121], ["O", 0.9649, 0.6137, 0.9161], ["O", 0.1534, 0.5704, 0.7995], ["O", 0.9811, 0.4925, 0.6291], ["Ga", 0.7963, 0.8072, 0.9452], ["Si", 0.0255, 0.0141, 0.9266], ["Ga", 0.9686, 0.7495, 0.7027], ["O", 0.3605, 0.7059, 0.6291], ["O", 0.3092, 0.4467, 0.7075], ["O", 0.9604, 0.7084, 0.6641], ["O", 0.1693, 0.3069, 0.629], ["Ga", 0.7849, 0.362, 0.7757], ["Si", 0.1483, 0.0795, 0.7068], ["O", 0.5348, 0.9653, 0.8083], ["O", 0.8992, 0.6643, 0.8681], ["Si", 0.8529, 0.0512, 0.7085], ["Ga", 0.0374, 0.1897, 0.8369], ["Ga", 0.5444, 0.1762, 0.6517], ["Ga", 0.2058, 0.9886, 0.6531], ["Ga", 0.3243, 0.6594, 0.8785], ["O", 0.9628, 0.4202, 0.6953], ["O", 0.4007, 0.3538, 0.9227], ["O", 0.8204, 0.1777, 0.6276], ["Ga", 0.7646, 0.2709, 0.8485], ["O", 0.6034, 0.4503, 0.971], ["N", 0.5514, 0.6439, 0.6825], ["O", 0.6354, 0.7796, 0.9621], ["O", 0.4533, 0.0783, 0.7744], ["O", 0.395, 0.7805, 0.8473], ["Ga", 0.7115, 0.0086, 0.649], ["O", 0.8226, 0.1506, 0.7275], ["O", 0.7431, 0.7547, 0.7677], ["O", 0.7064, 0.244, 0.6754], ["N", 0.2209, 0.3817, 0.9607], ["O", 0.5615, 0.9113, 0.7554], ["O", 0.3278, 0.6739, 0.9657], ["Ga", 0.085, 0.7401, 0.8614], ["Ga", 0.3195, 0.1374, 0.7679], ["Ga", 0.0123, 0.4213, 0.8799], ["O", 0.8082, 0.6722, 0.6225], ["O", 0.4034, 0.555, 0.8693], ["O", 0.3004, 0.6443, 0.9161], ["Ga", 0.5696, 0.9349, 0.8472], ["O", 0.2304, 0.4011, 0.7619], ["O", 0.0217, 0.6497, 0.7234], ["Si", 0.2634, 0.2766, 0.9424], ["O", 0.8905, 0.1804, 0.9644], ["O", 0.6923, 0.5062, 0.908], ["O", 0.6662, 0.3266, 0.6283], ["O", 0.8581, 0.6764, 0.9595], ["Si", 0.4629, 0.9346, 0.7762], ["O", 0.832, 0.4065, 0.8782], ["O", 0.4596, 0.6097, 0.7504], ["O", 0.2298, 0.8407, 0.8853], ["O", 0.5041, 0.5646, 0.6239], ["O", 0.0933, 0.064, 0.8439], ["O", 0.0151, 0.9404, 0.6308], ["N", 0.1553, 0.8177, 0.8264], ["Si", 0.7128, 0.7455, 0.6943], ["Si", 0.259, 0.2614, 0.6478], ["Si", 0.0802, 0.8656, 0.8018], ["O", 0.1812, 0.1487, 0.6742], ["Si", 0.4121, 0.4721, 0.8432], ["O", 0.1621, 0.0105, 0.7851], ["Ga", 0.4036, 0.4661, 0.7799], ["O", 0.9163, 0.8202, 0.8092], ["O", 0.5631, 0.8213, 0.9078], ["O", 0.3958, 0.3795, 0.6626], ["Ga", 0.603, 0.4078, 0.8084], ["Si", 0.8359, 0.5501, 0.8927], ["O", 0.4181, 0.037, 0.9154], ["N", 0.8542, 0.9316, 0.9137], ["Si", 0.2638, 0.1531, 0.8481], ["O", 0.028, 0.3813, 0.916], ["Ga", 0.521, 0.706, 0.6459], ["Ga", 0.5172, 0.1265, 0.8171], ["Si", 0.4506, 0.4737, 0.6904], ["Si", 0.9957, 0.6577, 0.9489], ["Si", 0.2697, 0.9868, 0.8996], ["Ga", 0.624, 0.793, 0.7494], ["O", 0.7893, 0.6829, 0.7132], ["O", 0.9656, 0.4311, 0.7662], ["O", 0.5517, 0.4592, 0.8398], ["O", 0.0084, 0.5236, 0.9621], ["Ga", 0.3906, 0.8774, 0.6471], ["O", 0.2904, 0.1723, 0.9624], ["Si", 0.5669, 0.0899, 0.9312], ["Si", 0.2977, 0.5188, 0.7358], ["O", 0.1794, 0.6549, 0.6788]]}, "definitions": "The barrier for holes is the channel's valence edge less the insulator's, and that for electrons is the insulator's conduction edge less the channel's. By our own rule, the glass's valence edge passes over one filled level for every 20 anions, which in oxides usually puts it 0.2 to 0.7 eV under the highest, and with nitrogen can put it further. Its conduction edge passes over up to as many empty levels that are spread over fewer than ten atoms.", "run_times": ["r²SCAN and HSE06 on the channel's crystal (4 atoms): 11 s on 16 vCPUs (Intel Xeon).", "melt, quench and vibrations of the glass with PET-MAD, 6 runs (118 atoms): 1,770 to 1,941 s each on 4 vCPUs (Intel Xeon).", "r²SCAN relaxation of the glass in the DFT code, 6 runs (118 atoms): 139 to 835 s each on 16 vCPUs (AMD EPYC).", "levels of the glass in the DFT code, once with HSE06 and twice with dielectric-dependent PBE0, 6 runs (118 atoms): 294 to 612 s each on 16 vCPUs (AMD EPYC).", "melt and quench of the insulator on the channel with PET-MAD, 10 runs (307 atoms): 700 to 2,262 s each on 16 vCPUs (AMD EPYC, Intel Xeon).", "r²SCAN relaxation of the stack in the DFT code, 10 runs (397 atoms): 352 to 1,038 s each on 16 vCPUs (AMD EPYC)."]}